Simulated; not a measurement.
{"formula": "KAlF4", "space_group": "P2_1/m", "property": "Seebeck coefficient against doping and temperature", "of": {"carriers": "electrons"}, "method": {"name": "Boltzmann equation at a constant relaxation time, on HSE06's bands with spin–orbit coupling, as our own script fitted them to its levels and r²SCAN's", "program": "The DFT code and BoltzTraP2 26.3.1", "known_error": "In our only tests with gaps over 1 eV in r²SCAN, on three oxides and TiCoSb, whose gaps reach 2.2 eV, it fell short of all 14 measured coefficients, typically by a third."}, "notes": ["BoltzTraP2 interpolated the bands from 126 k-points that symmetry leaves distinct, and misses further points near the edges by about 1 meV.", "Each mass is that of one parabolic band with as many electrons and the same conductivity or Seebeck coefficient.", "The values without an axis are for grains of all orientations side by side. In so low a symmetry the axes are the conductivity's principal ones, which are found anew at each doping and temperature.", "While one sign of carrier conducts, the coefficient depends on how the relaxation time changes with energy, and not on its length. The second set of values has scattering in proportion to the density of states, which in doped crystals missed measurements by more, nearly always falling short, and sometimes had the wrong sign.", "The highest power factor is sought among the dopings of 10¹⁷ to 10²¹ per cm³ that give the coefficient the carriers' own sign, and leave the Fermi level within 0.5 eV of the gap.", "Doping only moves the Fermi level in the static crystal's bands, which is crude at 10²¹ per cm³. Phonon drag and polarons are left out, and whether the crystal can be so doped or so heated isn't calculated.", "The remaining notes are on the crystal's structure and ground state.", "The gap of a halide in r²SCAN is typically 25 to 35% too narrow, by our tests."], "caution": "Some of these results are doubtful; see the notes after them.", "values": {"net_doping_per_cm3": [1e+18, 1e+19, 1e+20, 1e+21], "seebeck_coefficient_microvolt_per_K": {"300 K": [-420, -228, -76, null], "600 K": [-510, -314, -136, null], "900 K": [-563, -366, -179, null]}, "seebeck_coefficient_with_scattering_by_density_of_states_microvolt_per_K": {"300 K": [-372, -185, -52, null], "600 K": [-462, -268, -100, null], "900 K": [-515, -319, -138, null]}, "seebeck_coefficient_by_axis_microvolt_per_K": {"best conducting": {"300 K": [-420, -228, -76, null], "600 K": [-510, -313, -136, null], "900 K": [-563, -366, -179, null]}, "second": {"300 K": [-420, -228, -77, null], "600 K": [-510, -314, -136, null], "900 K": [-563, -366, -179, null]}, "third": {"300 K": [-420, -228, -76, null], "600 K": [-509, -313, -135, null], "900 K": [-563, -365, -179, null]}}, "conductivity_over_relaxation_time_1e18_per_ohm_m_s": {"300 K": [0.049, 0.49, 4.8, null], "600 K": [0.049, 0.49, 4.8, null], "900 K": [0.048, 0.48, 4.7, null]}, "conductivity_over_relaxation_time_by_axis_1e18_per_ohm_m_s": {"best conducting": {"300 K": [0.052, 0.51, 5.0, null], "600 K": [0.051, 0.51, 5.0, null], "900 K": [0.05, 0.5, 4.9, null]}, "second": {"300 K": [0.049, 0.49, 4.8, null], "600 K": [0.048, 0.48, 4.7, null], "900 K": [0.047, 0.47, 4.7, null]}, "third": {"300 K": [0.048, 0.48, 4.7, null], "600 K": [0.047, 0.47, 4.6, null], "900 K": [0.046, 0.46, 4.6, null]}}, "fermi_level_above_the_conduction_band_bottom_eV": {"300 K": [-0.06, 0.01, 0.13, null], "600 K": [-0.18, -0.05, 0.12, null], "900 K": [-0.31, -0.13, 0.09, null]}, "conductivity_mass_in_electron_masses": {"300 K": [0.57, 0.57, 0.58, null], "600 K": [0.58, 0.58, 0.59, null], "900 K": [0.59, 0.59, 0.6, null]}, "seebeck_mass_in_electron_masses": {"300 K": [0.56, 0.56, 0.57, null], "600 K": [0.57, 0.57, 0.57, null], "900 K": [0.57, 0.57, 0.57, null]}, "highest_power_factor_over_relaxation_time_1e10_W_per_m_K2_s": {"300 K": 3.1, "600 K": 8.8, "900 K": 16}, "doping_at_that_power_factor_per_cm3": {"300 K": 4e+19, "600 K": 1e+20, "900 K": 2e+20}, "seebeck_coefficient_at_that_power_factor_microvolt_per_K": {"300 K": -129, "600 K": -131, "900 K": -131}, "gap_of_these_bands_eV": 9.42}, "structure": {"cell": {"a": 6.411, "b": 7.239, "c": 7.344, "beta": 106.63}, "sites": [["K", "2e", 0.4458, 0.25, 0.3619], ["K", "2e", 0.4629, 0.25, 0.8643], ["Al", "2a", 0, 0, 0], ["Al", "2c", 0, 0, 0.5], ["F", "2e", 0.9471, 0.25, 0.9624], ["F", "2e", 0.9549, 0.25, 0.5138], ["F", "4f", 0.0052, 0.0266, 0.2513], ["F", "4f", 0.2841, 0.0333, 0.5768], ["F", "4f", 0.2822, 0.039, 0.064]], "relaxed_in": "r²SCAN", "starting_structure": "a measured one from the Crystallography Open Database"}, "ground_state": {"method": "r²SCAN", "program": "dft", "energy_above_hull_meV_per_atom": 0, "magnetic_order": "none"}, "notes_on_the_results": {"notes": ["The bands are r²SCAN's, corrected by a fit to HSE06's own levels at 36 k-points. Near the edges the fit misses a point that is left out of it by about 1 meV, on average.", "The bands have a gap of 9.42 eV, against a gap of 8.02 eV in r²SCAN with spin–orbit coupling.", "Within 0.3 eV of their bottom, the conduction bands have minima at Γ (one valley).", "A null Seebeck coefficient at one doping is where the Fermi level would lie over 0.5 eV beyond the gap, which wasn't calculated."]}, "run_times": {"this_property": ["r²SCAN+SOC single point with band energies, 4 runs (24 atoms, 30 k-points): from 8 s (bands at 6 k-points) to 2.2 min (bands at 74 k-points) on 16 vCPUs, summing to 4.3 min.", "Gaussian-process model of a hybrid's correction to the bands, 3 runs: 2 s each on 4 vCPUs (AMD EPYC), summing to 6 s.", "HSE06+SOC single point with band energies, 2 runs (24 atoms, 12 k-points, light settings): 2.4 min (bands at 12 k-points) and 2.5 min (bands at 18 k-points) on 32 vCPUs (Intel Xeon).", "BoltzTraP2, band interpolation and Boltzmann transport (24 atoms, 23 bands, 126 irreducible k-points): 8 s on 4 vCPUs (AMD EPYC).", "BoltzTraP2, band interpolation and search for valleys (24 atoms, 23 bands, 126 irreducible k-points): 4 s on 4 vCPUs (AMD EPYC).", "Together these used 3.8 vCPU-hours."]}}